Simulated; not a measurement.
{"material": "amorphous Co₈₂P₁₈", "nominal_atomic_percent": {"Co": 82.0, "P": 18.0}, "how_its_cells_were_made": "The learned potential PET-OMat-S 1.0 cooled 4 melts of about 100 atoms (starting temperature 1500 to 1600 K) at 17 to 18 K/ps, with its pressure corrected to DFT's, to 45% of their starting temperature, and then to 300 K in a few ps. VASP, in r²SCAN at one k-point, with collinear spin from a ferromagnetic start, then relaxed each glass's atoms and volume at 0 K. So fast a quench leaves more disorder than a real glass has, and the composition may really crystallise or unmix.", "cell": "Number 2 of 4. One cell's values scatter about the glass's.", "atoms_in_the_cell": {"Co": 82, "P": 18}, "structure": {"method": "A learned potential's quench, relaxed in r²SCAN by VASP.", "cubic_cell_side_angstrom": 10.289, "positions_angstrom": {"Co": [[3.18, 1.23, 2.8], [5.5, 1.29, 0.65], [9.07, 9.84, 4.23], [2.2, 3.24, 3.8], [0.88, 9.34, 5.66], [6.12, 2.04, 8.71], [3.09, 7.62, 1.44], [4.71, 0.32, 6.51], [1.73, 4.08, 6.32], [2.4, 9.35, 9.65], [3.95, 0.72, 8.92], [8.83, 1.85, 5.53], [9.01, 1.47, 8.31], [6.85, 4.54, 2.61], [3.05, 9.19, 3.47], [9.88, 2.56, 0.36], [5.63, 2.33, 2.79], [3.31, 4.65, 8.2], [9.5, 7.22, 4.66], [9.93, 5.27, 10.23], [3.32, 8.72, 5.8], [8.63, 7.32, 10.09], [5.6, 8.87, 4.77], [10.12, 3.52, 8.3], [4.72, 4.46, 3.69], [3.68, 3.42, 1.71], [5.33, 7.04, 6.26], [4.14, 8.56, 8.04], [0.71, 6.94, 2.19], [0.62, 7.75, 10.06], [2.85, 1.47, 0.51], [6.53, 0.88, 4.75], [7.11, 10.12, 2.29], [1.47, 9.79, 1.56], [9.57, 0.72, 1.86], [9.55, 4.94, 6.34], [7.84, 0.76, 10.2], [2.7, 5.5, 2.6], [4.05, 9.79, 1.01], [3.01, 6.41, 6.61], [8.22, 9.21, 8.56], [5.98, 4.55, 8.57], [1.04, 1.23, 9.39], [7.9, 3.36, 9.63], [4.37, 2.37, 4.77], [4.14, 6.97, 4.13], [4.84, 4.58, 6.17], [5.89, 9.88, 9.09], [7.15, 7.47, 1.83], [1.68, 8.05, 7.63], [8.88, 5.97, 2.49], [5.14, 8.34, 2.48], [5.14, 7.63, 0.06], [7.65, 2.28, 1.61], [6.78, 7.19, 8.32], [0.62, 4.3, 1.97], [4.01, 5.22, 0.2], [8.4, 5.36, 8.43], [2.85, 6.98, 9.33], [3.81, 2.43, 7.13], [9.08, 3.47, 3.47], [0.77, 1.57, 6.72], [6.77, 3.52, 4.8], [5.17, 6.04, 2.0], [7.84, 8.41, 6.05], [0.57, 5.14, 4.19], [7.01, 5.66, 0.24], [7.76, 3.29, 7.23], [1.79, 7.24, 4.4], [0.24, 9.7, 8.14], [7.19, 0.62, 7.06], [9.35, 8.62, 1.83], [7.11, 5.53, 6.47], [2.69, 0.84, 5.19], [5.84, 3.64, 0.65], [1.79, 3.71, 10.13], [0.77, 1.06, 3.84], [2.45, 0.05, 7.37], [4.13, 2.99, 9.58], [1.02, 5.69, 8.3], [6.55, 6.48, 4.18], [9.46, 7.3, 7.64]], "P": [[8.17, 1.48, 3.51], [7.56, 8.4, 3.77], [2.93, 5.13, 4.79], [4.98, 0.18, 3.32], [5.91, 2.34, 6.43], [0.66, 8.91, 3.45], [9.23, 10.17, 6.44], [0.35, 3.01, 5.04], [1.73, 5.81, 0.54], [8.62, 4.17, 1.31], [4.71, 6.34, 8.36], [6.08, 9.0, 7.04], [8.3, 5.18, 4.55], [9.88, 9.81, 10.22], [0.75, 6.57, 6.2], [1.99, 2.82, 8.17], [1.27, 2.17, 1.87], [7.02, 8.91, 0.3]]}}, "density": {"method": "The volume that VASP's r²SCAN gave after the learned potential's quench.", "known_error": "Against 31 measured amorphous metals it was 3% high on average, and its root-mean-square error in a change was 9%.", "g_per_cm3": 8.22}}